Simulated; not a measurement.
{"formula": "Hf3NiPd3As4", "space_group": "Pm", "property": "electric field gradients and quadrupole couplings", "method": {"name": "r²SCAN", "program": "our DFT code", "known_error": "In our tests on 74 crystals, 83 quadrupole couplings of various elements lay typically 10% from the measured ones, and within 25% four times in five, though small ones can be far off."}, "notes": ["The gradients are for atoms at rest. Vzz is the tensor's principal value of largest size. A coupling is the size of eQVzz/h, for the isotope's tabulated quadrupole moment Q (Stone, IAEA, INDC(NDS)-0833, 2021). A site's number counts its element's sites in the structure's order.", "Spin–orbit coupling is left out, which can move the gradients at and beside Hf. In our tests it moved some heavy elements' by next to nothing, and Bi's in Bi₂Se₃ by over half.", "The gradient at Ni is less sure than the known error says. In our repeats of gradients over 0.3 × 10²¹ V/m² that passed our other checks, our DFT code's and VASP's sizes differed by over a quarter at 17 of 48 sites of Ni and 12 of 44 of Ir, against 4% of all others."], "caution": "Some of these results are doubtful; see the notes after them.", "values": {"sites": {"Hf1": {"Vzz_1e21_V_per_m2": -5.53, "asymmetry": 0.32, "isotope": "177Hf", "quadrupole_coupling_size_MHz": 450, "highest_NQR_line_MHz": 95.4}, "Hf2": {"Vzz_1e21_V_per_m2": -7.06, "asymmetry": 0.23, "isotope": "177Hf", "quadrupole_coupling_size_MHz": 576, "highest_NQR_line_MHz": 123}, "Hf3": {"Vzz_1e21_V_per_m2": 11.6, "asymmetry": 1.0, "isotope": "177Hf", "quadrupole_coupling_size_MHz": 942, "highest_NQR_line_MHz": 180}, "Ni": {"Vzz_1e21_V_per_m2": 1.2, "asymmetry": 0.32, "isotope": "61Ni", "quadrupole_coupling_size_MHz": 4.69, "highest_NQR_line_MHz": 2.39}, "Pd1": {"Vzz_1e21_V_per_m2": null}, "Pd2": {"Vzz_1e21_V_per_m2": null}, "Pd3": {"Vzz_1e21_V_per_m2": null}, "As1": {"Vzz_1e21_V_per_m2": 2.78, "asymmetry": 0.62, "Vzz_axis": "at 64° to its shortest bond (to Ni)", "isotope": "75As", "quadrupole_coupling_size_MHz": 20.9, "highest_NQR_line_MHz": 11.1}, "As2": {"Vzz_1e21_V_per_m2": -14.4, "asymmetry": 0.95, "Vzz_axis": "towards a neighbouring Hf", "isotope": "75As", "quadrupole_coupling_size_MHz": 108, "highest_NQR_line_MHz": 61.9}, "As3": {"Vzz_1e21_V_per_m2": 12.2, "asymmetry": 0.25, "Vzz_axis": "towards a neighbouring Ni", "isotope": "75As", "quadrupole_coupling_size_MHz": 91.8, "highest_NQR_line_MHz": 46.4}, "As4": {"Vzz_1e21_V_per_m2": 6.47, "asymmetry": 0.28, "Vzz_axis": "at 51° to its shortest bond (to Pd)", "isotope": "75As", "quadrupole_coupling_size_MHz": 48.7, "highest_NQR_line_MHz": 24.7}}}, "structure": {"cell": {"a": 6.537, "b": 3.849, "c": 7.638, "beta": 91.77}, "sites": [["Hf", "1a", 0, 0, 0], ["Hf", "1a", 0.4948, 0, 0.1245], ["Hf", "1b", 0.5696, 0.5, 0.4991], ["Ni", "1b", 0.191, 0.5, 0.2506], ["Pd", "1a", 0.3985, 0, 0.7418], ["Pd", "1a", 0.8928, 0, 0.3787], ["Pd", "1b", 0.6717, 0.5, 0.8719], ["As", "1a", 0.282, 0, 0.4231], ["As", "1a", 0.8139, 0, 0.6904], ["As", "1b", 0.2697, 0.5, 0.9407], ["As", "1b", 0.7927, 0.5, 0.1882]], "relaxed_in": "r²SCAN", "starting_structure": "a calculated one from the Open Quantum Materials Database"}, "ground_state": {"method": "r²SCAN", "program": "our DFT code", "energy_above_hull_meV_per_atom": 15, "magnetic_order": "none"}, "notes_on_the_results": {"notes": ["In 10²¹ V/m², Vzz comes out as −4.53 (asymmetry 0.15) at Pd1, −4.29 (asymmetry 0.32) at Pd2 and +3.73 (asymmetry 0.06) at Pd3. That isn't given as a value, since it's what is left of large parts that cancel, on which our codes have disagreed.", "By Löwdin's projections, As2's p orbital along the axis of Vzz holds 1.35 electrons, and the two across it 1.20 each on average; As3's p orbital along the axis of Vzz holds 1.21 electrons, and the two across it 1.31 each on average; As4's p orbital along the axis of Vzz holds 1.26 electrons, and the two across it 1.30 each on average. These counts move charge from anions to cations, so they compare only between sites with like neighbours, and to about 0.03 electron. In our tests an imbalance of under 0.2 electron followed the gradient poorly.", "At Hf1, Hf2, Hf3 and Ni, a coarser mesh of k-points may change the gradient by up to a quarter, or by 0.04 × 10²¹ V/m² where it is small.", "Where the asymmetry is near 1, Vzz's sign and axis say little."]}, "run_times": {"this_property": ["Our DFT code, r²SCAN single point with electric field gradients, 2 runs (11 atoms): 29 s (480 k-points) and 64 s (924 k-points) on 16 vCPUs (Intel Xeon).", "Our DFT code, r²SCAN single point (11 atoms, 480 k-points): 59 s on 16 vCPUs (Intel Xeon).", "Together these used 41 vCPU-minutes."]}}